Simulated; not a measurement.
{"property": "core-level binding energies and their shifts (XPS)", "surface": "bare Si(100), with buckled dimers (p(2×2))", "species": "Pt(MeCp)Me3 (trimethyl(methylcyclopentadienyl)platinum), adsorbed whole. Its Pt is bonded to 1 Si of the surface; 1 of its C is bonded to 1 Si of the surface. Within the adsorbate 3 Pt–C bonds opened.", "structure_from": "r²SCAN+rVV10 in our DFT code relaxed it, after a search with a learned potential. It's the lowest structure found in which the adsorbate stays whole, but the search also met a lower product of a reaction. In that functional it lies at -2.90 eV from the clean slab and the free adsorbate.", "series": ["Core levels after adsorption of Pt(MeCp)Me3 on the bare (100) faces of group IV, changing the crystal", "Core levels after adsorption of Pt(MeCp)Me3 on Si(100), changing how the surface is ended"], "slab": "The slab was cut from the bulk crystal, with 7 atomic layers and an H-capped back. The lowest 2 layers and their H are held. Here its cell has 56 Si, 32 H, Pt and 9 C in all, on 1.18 nm², which makes 0.85 of the added species per nm². The p(2×2) buckling stands in for the real face's closely related c(4×2).", "definition": "A binding energy is the energy that takes one electron out of that atom's core shell, with the other electrons relaxed and the nuclei held, as in the main line of an X-ray photoelectron spectrum (XPS). It counts from the clean face's vacuum level, with the substrate's own lines held where they are on the clean face, as spectra are aligned in practice. A measured spectrum counts from the sample's Fermi level, and so lies several eV lower, so it's the distances between the lines here, the substrate's included, that compare with one. A shift is this line less the other, so that a positive one is a higher binding energy. Its initial-state part is the change in the depth of the shell's Kohn–Sham level without a hole, and its final-state part is the rest, which is negative where the hole is better screened. Satellites, multiplets and vibrations are left out.", "method": "Plane-wave PAW DFT in VASP 6.6.1, in r²SCAN, HSE06 and PBEsol, all on that one structure, with a cutoff of 450 eV, real-space projectors, Gaussian smearing of 0.05 eV, a shifted 2×2 mesh, and the Coulomb kernel cut off across the vacuum. The PAW files are Si_GW, H, Pt and C. Each energy is the difference of two self-consistent total energies, with and without the hole (ΔSCF). The hole is spherical and has no spin, and the rest of the core is frozen. The runs have no spin. The electron leaves the slab. Our own classical correction turns the thin slab, with a hole in every cell, into a thick solid with one hole. It treats the hole as a charge in a layered dielectric (after Komsa and Pasquarello, Phys. Rev. Lett. 110, 095505, 2013), whose permittivity is the slab's own answer to a field in r²SCAN. With a hole the bands' fillings are held, with few or no empty bands, so VASP's warnings of too few bands and of their order are expected. The energy is minimised until a step gains under 3 meV, or for at most 16 steps (twice, if those still gain over 30), in PBEsol from the ground state's orbitals, and then in each other functional from the last one's. That aims at the state which grows out of the ground state, though where the hole pulls an empty level down, electrons can drift into it. HSE06 took one point of that mesh, plus r²SCAN's change from there to the whole mesh. Charges are Bader's, from critic2, and count the hole's own. They're only a rough guide to a shift, since a hole makes its atom's basin swell, and the border between two atoms of one element moves easily. So a species' gain of Bader electrons overstates what the hole draws from the slab, most of all where its atom is bonded to the surface. A bond here is a distance within about 0.4 Å of the sum of two covalent radii.", "scale": "The calculation gives only differences, so each functional is made to match one measured line of each element, which no shift depends on: Pt 4f7/2 at 71.07 eV from the Fermi level in platinum (as given by NIST Technical Note 1289), with HSE06 made to match r²SCAN on Pt(MeCp)Me3 gas instead; C 1s at 290.84 eV in CH4 gas (as given by Wang and Chong, 2025); Si 2p3/2 at 107.1 eV in SiH4 gas (our estimate from the 107.3 eV that Ozaki et al., 2016 give for Si 2p, which we take for the doublet's centre). ", "known_errors": "Our lab check was on bare and ended faces of Si, Ge, diamond and SiC, small organic molecules on Si and Ge, and bare III–V faces. r²SCAN missed 31 measured shifts between two lines of one element in one sample by 0.12 eV on average, or 25% of their mean size (HSE06 by 0.12 eV and PBEsol by 0.14 eV), and by 0.6 at most, and had the right sign in 24 of the 25 of 0.2 eV or more. It missed 6 distances between lines of unlike elements by 0.17 eV on average, or 0.06% (HSE06 by 0.16 eV and PBEsol by 0.24 eV), and by 0.3 at most. In a change of those from one species or surface to another it missed by 0.23 eV, or 25% of the changes' mean size. That met our own marks. It had no case like this one, with such a species on this sort of substrate, so these values' errors may be larger. A transition metal's own line in a compound is less sure: r²SCAN missed 6 measured shifts of Ti, Cr, Fe and Co between gases by 0.45 eV on average, or 18% (HSE06 by 0.30 eV). The scale of Pt is set in a metallic crystal, and carries over to other materials less well. On such scales r²SCAN's binding energies of gases were off from measurements by -0.1 to +0.1 eV for Sn, -1.2 to -0.3 eV for Ti, -1.1 to -0.3 eV for Cr, +0.3 to +0.4 eV for Fe and +0.2 to +0.9 eV for Co (at most 0.3%), and no other element was tested. A distance between such a line and another element's has that error too, and shifts between like compounds should be surer. On the molecules by which we chose the PAW files, r²SCAN's shifts differed on average from those of all-electron PySCF, whose whole core relaxes, by 0.03 eV for Pt (2%; 3 molecules; 0.05 eV in the final-state part alone), 0.05 eV for C (1%; 10 molecules; 0.03 eV in the final-state part alone) and 0.18 eV for Si (7%; 6 molecules; 0.11 eV in the final-state part alone). In tests on a few insulators and semiconductors, a line moved by 0.03 eV on average and 0.16 at most with the holes twice as far apart, at the same coverage (21 holes, in PBEsol); by 0.03 eV on average and 0.10 at most with a thicker slab (9 holes, in PBEsol); by 0.01 eV on average and 0.08 at most with a finer k-mesh (15 holes, in PBEsol); by 0.03 eV on average and 0.13 at most with a cutoff of 600 eV and exact projectors (9 holes, in r²SCAN). No shift of a surface species from a free molecule was checked against measurements, and such a one also has the error of the face's vacuum level. The lines are for this coverage, and include the field of the species in the other cells. In three PBEsol tests outside metals, a quarter of the coverage moved a line by 0.14 to 0.37 eV, or 14 to 27% of the species' change to the vacuum level. A line also depends on its structure: bonds 0.02 Å shorter moved one molecule's Hf 4f by 0.22 eV.", "doubts_on_the_structure": ["It counts as whole, but has 3 Pt–C bonds stretched by over 18%, and so has gone part of the way to a reaction."], "substrate": {"about": "Its own lines are of a hole on one atom near the clean slab's middle, which is only 4 Å under its outermost atoms, moved by their initial-state shifts to the mean of that element's atoms there.", "binding_energy_eV": {"Si 2p3/2": {"r²SCAN": 104.24, "HSE06": 104.29, "PBEsol": 104.34}}, "standard_deviation_of_those_atoms'_levels_in_r²SCAN_eV": {"Si": 0.17}, "electronic_permittivity_in_the_slab's_middle_in_r²SCAN": 12.6, "change_of_the_vacuum_level_from_the_clean_face's_in_r²SCAN_eV": -0.73}, "lines": [{"line": "Pt 4f7/2", "atom": "Pt1", "which_is": "Pt in Pt(MeCp)Me3, bonded to 5 C, and to Si of the surface", "atoms_like_it_with_itself": 1, "bond_lengths_ang": {"C": [2.05, 2.12, 2.13, 2.41, 2.48], "surface Si": [2.27]}, "height_over_the_clean_face's_outermost_heavy_atom_ang": 1.9, "binding_energy_eV": {"r²SCAN": 78.07, "HSE06": 77.95, "PBEsol": 77.67}, "shifts": [{"from": "free Pt(MeCp)Me3's Pt bonded to 8 C", "eV": {"r²SCAN": -0.92, "HSE06": -1.04, "PBEsol": -1.04}, "initial-state_part_in_r²SCAN_eV": 0.93, "final-state_part_in_r²SCAN_eV": -1.85}], "in_r²SCAN": {"bader_charge_without_and_with_the_hole_e": [-0.08, 0.02], "species'_gain_of_bader_electrons_with_the_hole": 0.31, "correction_for_the_hole's_images_already_included_eV": 2.74}}, {"line": "C 1s", "atom": "C2", "which_is": "C in Pt(MeCp)Me3, bonded to H and 2 C, and to Si of the surface", "atoms_like_it_with_itself": 1, "bond_lengths_ang": {"H": [1.1], "C": [1.48, 1.49], "surface Si": [1.95]}, "height_over_the_clean_face's_outermost_heavy_atom_ang": 1.6, "binding_energy_eV": {"r²SCAN": 289.45, "HSE06": 289.47, "PBEsol": 289.49}, "shifts": [{"from": "free Pt(MeCp)Me3's C bonded to H, 2 C and Pt (the one at 290.27 eV in r²SCAN, 1.41, 1.43 and 2.33 Å from its heavy neighbours)", "eV": {"r²SCAN": -0.82, "HSE06": -0.89, "PBEsol": -0.9}, "initial-state_part_in_r²SCAN_eV": 0.59, "final-state_part_in_r²SCAN_eV": -1.41}], "in_r²SCAN": {"bader_charge_without_and_with_the_hole_e": [-0.6, -1.42], "species'_gain_of_bader_electrons_with_the_hole": 0.29, "correction_for_the_hole's_images_already_included_eV": 2.8}}, {"line": "C 1s", "atom": "C3", "which_is": "C in Pt(MeCp)Me3, bonded to 3 H and Pt", "atoms_like_it_with_itself": 2, "bond_lengths_ang": {"H": [1.09, 1.1, 1.1], "Pt": [2.12]}, "height_over_the_clean_face's_outermost_heavy_atom_ang": 2.4, "binding_energy_eV": {"r²SCAN": 288.06, "HSE06": 288.05, "PBEsol": 288.11}, "shifts": [{"from": "free Pt(MeCp)Me3's C bonded to 3 H and Pt", "eV": {"r²SCAN": -1.2, "HSE06": -1.23, "PBEsol": -1.26}, "initial-state_part_in_r²SCAN_eV": 0.35, "final-state_part_in_r²SCAN_eV": -1.55}], "in_r²SCAN": {"bader_charge_without_and_with_the_hole_e": [-0.23, -1.11], "species'_gain_of_bader_electrons_with_the_hole": 0.22, "range_of_the_like_atoms'_initial-state_shifts_from_this_one_eV": [0.0, 0.36], "correction_for_the_hole's_images_already_included_eV": 2.89}}, {"line": "C 1s", "atom": "C4", "which_is": "C in Pt(MeCp)Me3, bonded to 3 H and Pt", "atoms_like_it_with_itself": 1, "bond_lengths_ang": {"H": [1.09, 1.09, 1.1], "Pt": [2.05]}, "height_over_the_clean_face's_outermost_heavy_atom_ang": 1.4, "binding_energy_eV": {"r²SCAN": 288.76, "HSE06": 288.74, "PBEsol": 288.75}, "shifts": [{"from": "free Pt(MeCp)Me3's C bonded to 3 H and Pt", "eV": {"r²SCAN": -0.56, "HSE06": -0.59, "PBEsol": -0.67}, "initial-state_part_in_r²SCAN_eV": 1.09, "final-state_part_in_r²SCAN_eV": -1.65}], "in_r²SCAN": {"bader_charge_without_and_with_the_hole_e": [-0.15, -1.03], "species'_gain_of_bader_electrons_with_the_hole": 0.18, "correction_for_the_hole's_images_already_included_eV": 2.77}}, {"line": "C 1s", "atom": "C5", "which_is": "C in Pt(MeCp)Me3, bonded to H, 2 C and Pt", "atoms_like_it_with_itself": 2, "bond_lengths_ang": {"H": [1.09], "C": [1.38, 1.46], "Pt": [2.41]}, "height_over_the_clean_face's_outermost_heavy_atom_ang": 3.4, "binding_energy_eV": {"r²SCAN": 289.7, "HSE06": 289.79, "PBEsol": 289.69}, "shifts": [{"from": "free Pt(MeCp)Me3's C bonded to H, 2 C and Pt (the one at 290.01 eV in r²SCAN, 1.42, 1.43 and 2.33 Å from its heavy neighbours)", "eV": {"r²SCAN": -0.31, "HSE06": -0.31, "PBEsol": -0.45}, "initial-state_part_in_r²SCAN_eV": 1.09, "final-state_part_in_r²SCAN_eV": -1.4}], "in_r²SCAN": {"bader_charge_without_and_with_the_hole_e": [-0.17, -1.22], "species'_gain_of_bader_electrons_with_the_hole": 0.28, "correction_for_the_hole's_images_already_included_eV": 2.94}}, {"line": "C 1s", "atom": "C6", "which_is": "C in Pt(MeCp)Me3, bonded to H and 2 C", "atoms_like_it_with_itself": 1, "bond_lengths_ang": {"H": [1.08], "C": [1.35, 1.48]}, "height_over_the_clean_face's_outermost_heavy_atom_ang": 2.3, "binding_energy_eV": {"r²SCAN": 288.98, "HSE06": 289.02, "PBEsol": 289.01}, "shifts": [{"from": "free Pt(MeCp)Me3's C bonded to H, 2 C and Pt (the one at 289.97 eV in r²SCAN, 1.43, 1.43 and 2.33 Å from its heavy neighbours)", "eV": {"r²SCAN": -0.99, "HSE06": -1.04, "PBEsol": -1.08}, "initial-state_part_in_r²SCAN_eV": 0.48, "final-state_part_in_r²SCAN_eV": -1.47}], "in_r²SCAN": {"bader_charge_without_and_with_the_hole_e": [-0.13, -1.22], "species'_gain_of_bader_electrons_with_the_hole": 0.24, "correction_for_the_hole's_images_already_included_eV": 2.94}}, {"line": "C 1s", "atom": "C7", "which_is": "C in Pt(MeCp)Me3, bonded to 3 C", "atoms_like_it_with_itself": 1, "bond_lengths_ang": {"C": [1.35, 1.46, 1.49]}, "height_over_the_clean_face's_outermost_heavy_atom_ang": 3.3, "doubt": "Its energy was slow to settle, probably as electrons drifted into a level that the hole pulls down. So every functional's value may include some or all of that transfer, and a measured line may be split, or lie higher. ", "binding_energy_eV": {"r²SCAN": 289.42, "HSE06": 289.47, "PBEsol": 289.45}, "shifts": [{"from": "free Pt(MeCp)Me3's C bonded to 3 C and Pt", "eV": {"r²SCAN": -1.11, "HSE06": -1.17, "PBEsol": -1.23}, "initial-state_part_in_r²SCAN_eV": 0.19, "final-state_part_in_r²SCAN_eV": -1.3}], "in_r²SCAN": {"bader_charge_without_and_with_the_hole_e": [0.04, -1.19], "species'_gain_of_bader_electrons_with_the_hole": 0.28, "correction_for_the_hole's_images_already_included_eV": 2.96}}, {"line": "C 1s", "atom": "C8", "which_is": "C in Pt(MeCp)Me3, bonded to 3 H and C", "atoms_like_it_with_itself": 1, "bond_lengths_ang": {"H": [1.09, 1.09, 1.09], "C": [1.49]}, "height_over_the_clean_face's_outermost_heavy_atom_ang": 4.3, "binding_energy_eV": {"r²SCAN": 290.14, "HSE06": 290.12, "PBEsol": 290.07}, "shifts": [{"from": "free Pt(MeCp)Me3's C bonded to 3 H and C", "eV": {"r²SCAN": -0.67, "HSE06": -0.71, "PBEsol": -0.74}, "initial-state_part_in_r²SCAN_eV": 0.5, "final-state_part_in_r²SCAN_eV": -1.17}], "in_r²SCAN": {"bader_charge_without_and_with_the_hole_e": [0.02, -1.14], "species'_gain_of_bader_electrons_with_the_hole": 0.21, "correction_for_the_hole's_images_already_included_eV": 3.3}}, {"line": "Si 2p3/2", "atom": "Si9", "which_is": "surface Si bonded to 3 Si, and to Pt of the species", "atoms_like_it_with_itself": 1, "bond_lengths_ang": {"Si": [2.37, 2.37, 2.39], "species Pt": [2.27]}, "height_over_the_clean_face's_outermost_heavy_atom_ang": -0.2, "binding_energy_eV": {"r²SCAN": 104.74, "HSE06": 104.84, "PBEsol": 104.8}, "shifts": [{"from": "the substrate's own line", "eV": {"r²SCAN": 0.49, "HSE06": 0.55, "PBEsol": 0.46}, "initial-state_part_in_r²SCAN_eV": 0.4, "final-state_part_in_r²SCAN_eV": 0.09}], "in_r²SCAN": {"bader_charge_without_and_with_the_hole_e": [0.74, -0.74], "correction_for_the_hole's_images_already_included_eV": 2.55}}, {"line": "Si 2p3/2", "atom": "Si10", "which_is": "surface Si bonded to 3 Si, and to C of the species", "atoms_like_it_with_itself": 1, "bond_lengths_ang": {"Si": [2.37, 2.37, 2.39], "species C": [1.95]}, "height_over_the_clean_face's_outermost_heavy_atom_ang": -0.3, "binding_energy_eV": {"r²SCAN": 104.44, "HSE06": 104.5, "PBEsol": 104.53}, "shifts": [{"from": "the substrate's own line", "eV": {"r²SCAN": 0.19, "HSE06": 0.2, "PBEsol": 0.19}, "initial-state_part_in_r²SCAN_eV": 0.08, "final-state_part_in_r²SCAN_eV": 0.11}], "in_r²SCAN": {"bader_charge_without_and_with_the_hole_e": [0.66, -0.74], "correction_for_the_hole's_images_already_included_eV": 2.57}}], "agreement_of_the_functionals": {"shifts_whose_sign_they_agree_on": 10, "shifts_whose_sign_they_disagree_on": 0, "their_mean_span": "0.09 eV, or 12% of the shifts' mean size"}, "clean_face's_top_atoms'_binding_energies_in_r²SCAN_eV": ["Si bonded to 3 Si, 0.0 Å deep: 103.74", "Si bonded to 4 Si, 1.5 Å deep: 104.27", "Si bonded to 3 Si, 0.7 Å deep: 104.46"], "structure": {"about": "In Å, with z along the outward normal. The atoms with lines are numbered, and the rest of the species and the slab's nearest atoms follow.", "cell_ang": [[10.872, 0.0, 0.0], [0.0, 10.872, 0.0], [0.0, 0.0, 25.0]], "atoms": ["Pt1 0.00 0.00 0.00", "C2 2.55 -2.30 -0.33", "C3 -1.62 -1.28 0.47", "C4 -1.41 1.38 -0.55", "C5 1.54 -1.17 1.44", "C6 3.54 -1.46 0.39", "C7 2.95 -0.79 1.41", "C8 3.60 0.15 2.36", "Si9 0.64 -0.13 -2.17", "Si10 2.33 -1.83 -2.20", "C 1.28 -2.08 0.43", "H 4.58 -1.38 0.10", "H 4.67 0.21 2.17", "H 3.44 -0.17 3.39", "H 3.18 1.16 2.27", "H 0.88 -0.97 2.29", "H 0.44 -2.74 0.36", "H 2.81 -3.37 -0.36", "H -2.27 0.91 -1.03", "H -1.01 2.17 -1.19", "H -1.75 1.83 0.39", "H -1.49 -1.72 1.47", "H -1.68 -2.13 -0.22", "H -2.58 -0.77 0.45", "C 1.45 1.56 0.00", "H 2.48 1.27 -0.23", "H 1.16 2.41 -0.63", "H 1.41 1.89 1.05", "Si -1.17 -0.99 -3.45", "Si 1.50 1.68 -3.44", "Si 1.33 -3.61 -3.40", "Si 4.14 -0.83 -3.36", "Si -1.92 -3.04 -2.64", "Si 3.56 2.44 -2.65", "Si -0.31 -4.59 -1.96", "Si 5.11 0.84 -1.95", "Si -4.13 -9.09 -3.40", "Si -3.32 -7.04 -2.64", "Si -1.26 -6.23 -3.39", "Si 2.82 0.36 -4.91", "Si 0.12 -2.31 -4.94"]}, "run_times": ["the ground state of a slab in VASP, in PBEsol and then r²SCAN, with its answer to a field (98 atoms): 677 s on 16 vCPUs (AMD EPYC).", "the ground state of a slab in VASP, in PBEsol and then r²SCAN and then HSE06 (98 atoms): 723 s on 16 vCPUs (AMD EPYC).", "a core hole of a slab in VASP, in PBEsol and then r²SCAN, 10 runs (98 atoms): 200 to 393 s each on 16 vCPUs (AMD EPYC, Intel Xeon).", "a core hole of a slab in VASP, in PBEsol and then r²SCAN and then HSE06, 10 runs (98 atoms): 376 to 705 s each on 16 vCPUs (AMD EPYC, Intel Xeon)."]}